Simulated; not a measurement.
{"formula": "YPd4Ga2Al", "space_group": "R-3m", "property": "relaxed structure and formation energy", "method": {"name": "r²SCAN", "program": "dft", "known_error": "On alloys and other crystals with few anions or none in our tests, it missed measured formation enthalpies by 0.05 eV per atom and volumes by 1.5% on average. Its competing phases and elements may have used any of our builds. Put on one zero, their energies agreed within 0.13 meV per atom in nine of ten, but about one magnetic run in fifty ended in another state."}, "notes": ["A learned potential took the relaxation's first steps, and DFT finished it. No distortion of lower symmetry was looked for, except any that an order of spins or orbitals brings, so the crystal may be unstable against one.", "The hull is built from a list of measured and predicted phases of these elements, in the same method. Most of those were relaxed by a learned potential and then loosely by DFT, which in a few left the potential's cell as it was.", "In our tests the cohesive energies of 22 transition metals missed by 0.4 eV per atom on average, and a compound carries its elements' errors in proportion.", "The states at the Fermi level are averaged over about 0.1 eV.", "A label such as Pd1 counts that element's sites, in the structure's order.", "Our list of phases has no other structure of this formula, so none was compared."], "values": {"formation_energy_eV_per_atom": -0.809, "energy_above_hull_meV_per_atom": 62, "cohesive_energy_eV_per_atom": 4.53, "band_gap_eV": 0.0, "states_at_fermi_level_per_eV_per_atom": 0.38, "unenhanced_sommerfeld_coefficient_mJ_per_K2_per_mol_of_atoms": 0.89, "density_g_per_cm3": 8.48, "volume_Å3_per_atom": 16.67, "magnetic_order": "none", "dimensions_of_bonding": 3, "is_polar": false, "nearest_neighbours_Å": {"Pd–Al": 2.45, "Pd–Ga": 2.52, "Y–Pd": 3.02}, "neighbours": {"Y": "8 Pd (6 at 3.02 and 2 at 3.36 Å) and 6 Ga at 3.31 Å", "Pd1": "3 Al at 2.61 Å, 4 Ga (3 at 2.75 and 1 at 2.79 Å), 6 Pd (3 at 2.96 and 3 at 2.98 Å) and 1 Y at 3.36 Å", "Pd2": "1 Al at 2.45 Å, 3 Ga at 2.52 Å, 3 Pd at 2.98 Å and 3 Y at 3.02 Å", "Ga": "7 Pd (3 at 2.52, 3 at 2.75 and 1 at 2.79 Å), 3 Al at 3.18 Å and 3 Y at 3.31 Å", "Al": "8 Pd (2 at 2.45 and 6 at 2.61 Å) [cube]"}, "lowest_mixture_of_other_formulas": [{"formula": "YPd3Ga2", "space_group": "P6_3/mmc", "share_of_atoms": 0.75, "formation_energy_eV_per_atom": -0.853, "structure_is_from": "Alexandria"}, {"formula": "PdAl", "space_group": "P2_13", "share_of_atoms": 0.25, "formation_energy_eV_per_atom": -0.926, "structure_is_from": "the Materials Project"}], "energy_above_that_mixture_meV_per_atom": 62}, "structure": {"cell": {"a": 4.298, "c": 25.002}, "sites": [["Y", "3a", 0, 0, 0], ["Pd", "6c", 0, 0, 0.1345], ["Pd", "6c", 0, 0, 0.4022], ["Ga", "6c", 0, 0, 0.2459], ["Al", "3b", 0, 0, 0.5]], "relaxed_in": "r²SCAN", "before_relaxation": {"source": "a calculated one from the Alexandria database", "space_group": "R-3m", "cell": {"a": 4.333, "c": 25.204}, "sites": [["Y", "3a", 0, 0, 0], ["Pd", "6c", 0, 0, 0.1343], ["Pd", "6c", 0, 0, 0.4014], ["Ga", "6c", 0, 0, 0.2465], ["Al", "3b", 0, 0, 0.5]]}}, "notes_on_the_results": {"notes": ["The formation energy is relative to hcp Y (ferromagnetic in r²SCAN, unlike the real metal; the moments lower that metal by about 40 meV per Y atom), fcc Pd (ferromagnetic in r²SCAN, unlike the real metal; the moments lower that metal by about 10 meV per Pd atom), α-Ga and fcc Al.", "No lower state came from starting with parallel spins."]}, "run_times": {"relaxation_and_ground_state": ["The learned potential PET-MAD, first guess at the structure, which DFT may not use (8 atoms): 11 s on 4 vCPUs (AMD EPYC).", "r²SCAN single point, 5 runs (8 atoms): from 9 s (81 k-points, spin-polarised) to 15 s (722 k-points) on 4 vCPUs, summing to 57 s.", "r²SCAN relaxation, 2 runs (8 atoms): 9 s (722 k-points, 5 steps) and 10 s (338 k-points, 6 steps) on 16 vCPUs (AMD EPYC).", "r²SCAN single point with band energies (8 atoms, 392 k-points, bands at 180 k-points): 13 s on 16 vCPUs (AMD EPYC).", "Together these used 13 vCPU-minutes."]}}